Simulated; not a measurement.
{"formula": "AgZn2WO6", "space_group": "C2/m", "property": "band gap", "method": {"name": "HSE06, without phonons or spin–orbit coupling, but for the values that name the coupling", "program": "dft", "known_error": "We have no test on such magnets, and in our tests on 44 magnetic insulators of 3d metals HSE06 missed the measured gap by 0.7 eV on average."}, "notes": ["Whether the gap is direct is judged in the zone of the magnetic cell, which is twice as large as the crystal's primitive cell and folds its bands.", "That is with the moments along c, and is only an estimate, since a magnet's band edges may be other states in the two methods.", "The remaining notes are on the crystal's structure and ground state.", "r²SCAN can choose the wrong magnetic order, or give one to a crystal that really has none."], "caution": "The crystal's structure or ground state is in some doubt; see the notes after the results.", "values": {"band_gap_eV": 1.87, "gap_type": "indirect", "least_direct_gap_eV": 2.01, "band_gap_with_spin_orbit_eV": 1.87, "sizes_of_the_largest_moments_within_atomic_spheres_μB": {"Ag": 0.49, "O": 0.1}}, "structure": {"cell": {"a": 10.207, "b": 5.415, "c": 4.979, "beta": 118.1}, "sites": [["Ag", "2a", 0, 0, 0], ["Zn", "4i", 0.2507, 0, 0.8282], ["W", "2d", 0, 0.5, 0.5], ["O", "4i", 0.3371, 0, 0.5687], ["O", "8j", 0.1002, 0.2503, 0.8169]], "relaxed_in": "r²SCAN", "starting_structure": "a calculated one from the Materials Project"}, "ground_state": {"method": "r²SCAN", "program": "dft", "energy_above_hull_meV_per_atom": 90, "band_gap_eV": 0.64, "band_gap_with_spin_orbit_eV": 0.64, "magnetic_order": "antiferromagnetic"}, "notes_on_the_results": {"notes": ["Spin–orbit coupling doesn't change the gap in r²SCAN on this structure, and so is taken not to change HSE06's.", "The remaining notes are on the crystal's structure and ground state.", "Learned potentials relaxed some other structures of this formula and put them higher, and DFT didn't calculate them, so one may still be lower."]}, "run_times": {"this_property": ["HSE06 single point with band energies (20 atoms, 32 k-points, bands at 8 k-points, spin-polarised): 49 s on 16 vCPUs (AMD EPYC)."]}}